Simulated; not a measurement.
{"formula": "Tm2Mo3Si4", "space_group": "P2_1/c", "property": "Bader charges", "method": {"name": "r²SCAN, with Bader's analysis of the density", "program": "our DFT code", "known_error": "In our tests on ten compounds of lanthanides with 4f in the core, our DFT code's charge on the lanthanide was 0.03 to 0.08 e higher than VASP's, and no other element's differed by more."}, "notes": ["Sites are numbered by element in the order of the structure's list, and are given only where an element's atoms differ by 0.05 e or more.", "A Bader charge is not an oxidation state: in a salt it's usually smaller, and in an alloy it also counts how the atoms share the space.", "Our own script averages the atoms' charges, and gives any maximum of the density on a bond between two like atoms of a non-metal or metalloid to those atoms.", "Electrons between the atoms, as in an electride, count as an atom's unless the density has a maximum there.", "The remaining notes are on the crystal's structure and ground state.", "A real form can lie above another if it is made at high pressure or temperature. DFT can also misrank two forms, as r²SCAN puts rutile above anatase, and hcp Co above bcc.", "Tm is calculated as trivalent, with its 4f electrons held in the core, so their moment and levels are left out. Its PAW file is pslibrary's, regenerated with an added f projector that was set by agreement with VASP."], "caution": "The crystal's structure or ground state is in some doubt; see the notes after the results.", "values": {"mean_charges_e": {"Tm": 1.49, "Mo": 0.18, "Si": -0.88}, "charges_of_unlike_sites_e": {"Mo1": 0.24, "Mo2": 0.15, "Si1": -0.81, "Si2": -0.95}, "mean_basin_volumes_Å3": {"Tm": 14.2, "Mo": 16.5, "Si": 17.3}}, "structure": {"cell": {"a": 6.798, "b": 6.86, "c": 6.673, "beta": 108.84}, "sites": [["Tm", "4e", 0.3084, 0.1706, 0.4378], ["Mo", "2a", 0, 0, 0], ["Mo", "4e", 0.2518, 0.6631, 0.2515], ["Si", "4e", 0.0038, 0.6311, 0.872], ["Si", "4e", 0.4113, 0.5435, 0.6334]], "relaxed_in": "r²SCAN", "starting_structure": "a calculated one from the Materials Project"}, "ground_state": {"method": "r²SCAN", "program": "our DFT code", "energy_above_hull_meV_per_atom": 7, "magnetic_order_without_4f_moments": "none"}, "notes_on_the_results": {"notes": ["The remaining notes are on the crystal's structure and ground state.", "The crystal lies 7 meV per atom above another structure of this formula, one built by analogy with a form of Lu₂Mo₃Si₄, in space group Pnma."]}, "run_times": {"this_property": ["Our DFT code, r²SCAN single point with Bader charges (18 atoms, 336 k-points): 34 s on 16 vCPUs (AMD EPYC)."]}}